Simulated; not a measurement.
{"formula": "C12H16N6O20Zn", "space_group": "P-1", "property": "refractive index and optical absorption", "method": {"name": "r²SCAN+rVV10 by independent particles, moved to HSE06's gap, without excitons, local fields, phonons or spin–orbit coupling", "program": "dft", "known_error": "In our tests on three crystals of molecules or rare-gas atoms the refractive index was 6 to 9% too high, partly because their relaxed cells are denser than the measured ones."}, "notes": ["Local fields, which are strong in a molecule or a molecular ion, would lower the index most along its bonds, and can halve the birefringence, though they hardly changed a carbonate's.", "The onsets rest on HSE06's gap, which is too narrow in such crystals, and leave out excitons, which lower a real edge and so take back much of that error, or reverse it. In our two tests, that gap lay 0.3 and 0.4 eV above the measured edge of absorption.", "The remaining notes are on the crystal's structure and ground state.", "In a crystal of molecules, the gap in r²SCAN+rVV10 was typically 35 to 45% narrower than by G₀W₀ in our tests."], "structure": {"cell": {"a": 7.614, "b": 8.176, "c": 8.701, "alpha": 90.31, "beta": 81.14, "gamma": 73.45}, "sites": [["Zn", "1a", 0, 0, 0], ["C", "2i", 0.2866, 0.5116, 0.6501], ["C", "2i", 0.3162, 0.6645, 0.6026], ["C", "2i", 0.4003, 0.4132, 0.7438], ["C", "2i", 0.4235, 0.3826, 0.2637], ["C", "2i", 0.4449, 0.543, 0.2033], ["C", "2i", 0.4594, 0.7187, 0.6464], ["O", "2i", 0.0159, 0.9948, 0.7561], ["O", "2i", -0.0018, 0.7422, 0.0237], ["O", "2i", 0.0664, 0.7223, 0.4732], ["O", "2i", 0.1379, 0.4213, 0.1886], ["O", "2i", 0.2511, 0.8829, 0.4376], ["O", "2i", 0.2801, 0.9135, 0.9527], ["O", "2i", 0.295, 0.1648, 0.2325], ["O", "2i", 0.3026, 0.1825, 0.6868], ["O", "2i", 0.342, 0.6342, 0.1199], ["O", "2i", 0.4107, 0.1893, 0.9026], ["N", "2i", 0.2027, 0.7628, 0.4992], ["N", "2i", 0.277, 0.3181, 0.2257], ["N", "2i", 0.3692, 0.2515, 0.7794], ["H", "2i", 0.0267, 0.3173, 0.0642], ["H", "2i", 0.0892, 0.0695, 0.7163], ["H", "2i", 0.0935, -0.0268, 0.2951], ["H", "2i", 0.1088, 0.6701, 0.0595], ["H", "2i", 0.1764, 0.4692, 0.6137], ["H", "2i", 0.3447, 1.0011, 0.9424], ["H", "2i", 0.3381, 0.8269, 0.021], ["H", "2i", 0.4812, 0.8383, 0.6086]], "relaxed_in": "r²SCAN+rVV10", "starting_structure": "a measured one from the Crystallography Open Database"}, "values": {"refractive_index_at_long_wavelengths": 1.89, "electronic_permittivity": 3.59, "refractive_index_at_589_nm": 2.05, "refractive_index_at_589_nm_by_polarisation": {"at 46° from c": 1.53, "at 33° from b": 2.2, "at 45° from c": 2.33}, "birefringence_at_long_wavelengths": 0.615, "birefringence_at_589_nm": 0.801, "abbe_number": 4.6, "onset_of_direct_absorption_at_1_per_μm_eV": 2.76, "onset_above_band_gap_eV": 0.03, "onset_of_direct_absorption_at_10_per_μm_eV": 2.79, "direct_absorption_at_589_nm_per_μm": 0, "efficiency_of_an_ideal_solar_cell_0.5_μm_thick_by_direct_absorption_percent": 7.7}, "ground_state": {"method": "r²SCAN+rVV10", "program": "dft", "energy_above_hull_meV_per_atom": 485, "magnetic_order": "none"}, "notes_on_the_results": {"notes": ["Every transition is moved up by 0.71 eV, which makes the least direct gap 2.76 eV, as in HSE06. The band gap in HSE06 is 2.72 eV, and without phonons nothing is absorbed between the two.", "The transition across r²SCAN+rVV10's least direct gap, at Γ, is weak: its Kane energy 2|p|²/m is 0.41 eV, as a mean over polarisations. No transition at that point up to 3.0 eV higher has a mean Kane energy of 1 eV. But absorption is strong just above that gap, so the transition across the least direct gap doesn't describe the edge.", "Some polarisation reaches 1 per μm at 2.76 eV, and at 3.30 eV all of them do, a spread of 0.54 eV. The first polarisation lies at 26° from b and the last at 48° from c, 90° apart.", "Up to 10 eV, the mean ε₂, smoothed by 0.1 eV, has peaks of 2.1 at 2.9 eV, 5.0 at 3.6 eV, 3.0 at 5.4 eV and 0.93 at 7.5 eV.", "Sunlight (AM1.5G) offers 3.8 mA/cm² above the band gap of 2.72 eV, of which a film 500 nm thick on a mirror, with no reflection at its front, absorbs 3.5. With only the radiative loss of a perfect absorber with that gap, a film's efficiency would be 7.7%.", "The remaining notes are on the crystal's structure and ground state.", "Its volume ends 8% smaller than in the measured structure from which it began. The calculation leaves out thermal and zero-point expansion."]}, "run_times": {"this_property": ["HSE06 single point with band energies (55 atoms, 3×3×3 k-mesh, bands at 8 k-points): 24 s on 32 vCPUs (AMD EPYC).", "r²SCAN+rVV10 single point with independent-particle optics (55 atoms, 36 k-points, 241 bands, k·p interpolation between the k-points): 38 s on 16 vCPUs (AMD EPYC).", "r²SCAN+rVV10 single point with independent-particle optics (55 atoms, 36 k-points, 1 k-point for the optics, 71 empty bands): 31 s on 16 vCPUs (Intel Xeon).", "Together these used 31 vCPU-minutes."]}}